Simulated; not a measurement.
{"formula": "Ba2CrO4", "space_group": "Pnma", "property": "magnetic ground state among collinear orders", "method": {"name": "r²SCAN+U (U = 1 eV on Cr)", "program": "dft", "known_error": "On oxides and halides with a U in our tests, it told rightly whether a magnet has a net moment or is an antiferromagnet in 158 of 184, missed measured ordered moments by 0.3 μB on average, and gave an order to 10 of 11 that really have none. Its competing phases and elements may have used one too. Put on one zero, their energies agreed within 0.13 meV per atom in nine of ten, but about one magnetic run in fifty ended in another state."}, "notes": ["The moments are spins alone, and a site's is that within a sphere whose radius is about 0.4 of its atom's shortest bond.", "In our tests on oxides, the gap in r²SCAN with a U missed measured ones by 0.5 eV on average, and was about as often too wide as too narrow."], "caution": "Some of these results are doubtful; see the notes after them.", "values": {"magnetic_order": "ferrimagnetic", "kind_of_order_is_decided_in_this_method": false, "net_moment_μB_per_formula_unit": 1.0, "magnetisation_T": 0.098, "site_moments_μB": {"Cr": [1.48, -1.48]}, "list_of_orders": [{"order": "spins opposed in all of the Cr–Cr pairs at 4.75 Å, half at 5.26 Å and none at 5.90 Å", "energy_meV_per_magnetic_atom": -0.7}, {"order": "spins opposed in none of the Cr–Cr pairs at 4.75 Å, all at 5.26 Å and none at 5.90 Å", "energy_meV_per_magnetic_atom": -0.3}, {"order": "spins opposed in half of the Cr–Cr pairs at 4.75 Å, all at 5.26 Å and all at 5.90 Å", "energy_meV_per_magnetic_atom": -0.3}, {"order": "spins opposed in half of the Cr–Cr pairs at 4.75 Å, half at 5.26 Å and all at 5.90 Å", "energy_meV_per_magnetic_atom": -0.2}, {"order": "the ground state's order (spins opposed in half of the Cr–Cr pairs at 4.75 Å, half at 5.26 Å and none at 5.90 Å)", "energy_meV_per_magnetic_atom": -0.1}, {"order": "parallel spins", "energy_meV_per_magnetic_atom": 0}]}, "structure": {"cell": {"a": 7.637, "b": 5.9, "c": 10.526}, "sites": [["Ba", "4c", 0.0059, 0.25, 0.1961], ["Ba", "4c", 0.3494, 0.25, 0.9262], ["Cr", "4c", 0.2816, 0.25, 0.5783], ["O", "4c", 0.0107, 0.25, 0.9197], ["O", "4c", 0.1888, 0.25, 0.4217], ["O", "8d", 0.1915, 0.0046, 0.648]], "relaxed_in": "r²SCAN+U (U = 1 eV on Cr)", "starting_structure": "a calculated one from the Materials Project"}, "ground_state": {"method": "r²SCAN+U", "program": "dft", "energy_above_hull_meV_per_atom": 0}, "notes_on_the_results": {"notes": ["By their coarse meshes of k-points, the list's energies can be several meV off.", "The lowest orders that were compared lie within 1 meV per magnetic atom of each other, so in this method the crystal would order only below about 10 K, if at all, unless other pairs of spins couple more strongly.", "In a separate calculation of its elastic constants at 0 K, a strain lowered the structure's energy, so it came out mechanically unstable. These values are for it undistorted.", "The magnetic order is undecided, since the lowest states are too close to rank with confidence. One of them has opposed spins and no net moment, and the values are for another. Spins are opposed in half of the Cr–Cr pairs at 4.75 Å and in half at 5.26 Å.", "No state is clearly lower than this one, of those found from 11 collinear starts. The list's distances and energies, per Cr, are from rougher runs with fewer k-points, on the structure relaxed from parallel spins. With the full k-points, and relaxed only where that promised a gain, this state lies 0.1 meV per Cr below parallel spins. Relaxing this order promised next to no gain, so its structure is the one to which the parallel start relaxed. The gap depends on the order: in r²SCAN+U and on the same k-points, another state, with opposed spins and no net moment, has a gap that is 0.08 eV wider. In the rougher runs, an opposed order at −0.3 meV per Cr has a gap in r²SCAN+U that is 0.30 eV wider than parallel spins'. The list leaves out further states, from −0.1 up.", "The electrons with a U may settle in several states, and this is the lowest that a search found in this cell."]}}